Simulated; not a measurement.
{"material": "amorphous SiO₂/largely crystalline HfO₂ with an oxide layer of 50% Ge and 50% Lu, at 10.9×10¹⁴ cations/cm²", "family": "thinner and thicker dipole layers between amorphous silica and largely crystalline hafnia", "design": {"dopant": "Ge", "codopant": "Lu", "share": 50, "cations": 12}, "added_cations_1e14_per_cm2": {"Ge": 5.44, "Lu": 5.44}, "method": "Learned potentials made this structure. NEP89 quenched the two films, and PET-MAD relaxed them, and then, with every mass set to 25 u, melted the middle of the stack at 5000 K, held it at 3200 K for 4.5 ps, cooled it to 1400 K in 9 ps and then to 100 K, and relaxed it. r²SCAN at 500 eV (PAW, Γ point, dipole correction) then relaxed it for up to 12 steps, towards 0.12 eV/Å. Atoms tagged 0 stayed where the potentials put them, and those tagged 2 moved as one body. The undoped stacks' and crystalline oxides' values were calculated beforehand in the DFT code, with the same PAW files. A threshold shift is the vacuum step of a blank, which is the same stack with a layer of HfO₂, less this stack's. The blank's layer has as many cations as this one. What HSE06 adds to the blank is taken from a blank with eight. No cell was tested for whether bonds still join the silica to the hafnia.", "check_against_measurements": "At this dose the method failed its check. With La, Al and Y, mean shifts from the blank were 0.37 V off, where predicting no shift gives 0.29, though the three came out in the measured order. From the stack with no layer, which wasn't the check's zero, they were 0.20 V off. The measured values were interpolated or scaled from other doses, and the other elements and quantities are unchecked at this one. No measured shift was compared for Ge. No measured shift was compared for Lu.", "limits": "There is no silicon channel, gate metal or fixed charge, and the layer was put at the interface by hand. The potentials have no explicit long-range electrostatics. PET-MAD's energies favour large dipoles more than r²SCAN's do, so it probably exaggerates differences between layers. The slab's free faces can set its gap. The melt's height is fixed by an assumed volume for each oxide, which the added thickness mostly repeats.", "note": "This is one small glass. Its step scatters from glass to glass by 0.6 to 1.2 V, depending on the layer, so only the mean of many is a prediction. A state's shares are as the DFT code divides it among the atoms, and another division would give other shares.", "zero_of_the_shifts": "The blank only adds HfO₂ to HfO₂, which should shift nothing, yet its vacuum step lies 0.41 ± 0.05 V from that of the stack with no layer, for an unknown cause. So the zero of these shifts is unsure by about that much, and those from the blank were mostly more negative than the measured ones. This layer's mean shift is negative from the blank and positive from the stack with no layer, so the calculation doesn't show which way it moves a threshold.", "threshold_shift_of_all_cells_V": {"mean": -0.181, "standard_error": 0.082, "cells": 127, "mean_from_the_stack_with_no_layer": 0.219}, "r2SCAN": {"vacuum_step_hafnia_less_silica_eV": -1.567, "slab_gap_eV": 3.515, "highest_filled_state_shares": {"O": 0.95, "Si": 0.0, "Hf": 0.05, "Ge": 0.0, "Lu": 0.0}, "lowest_empty_state_shares": {"O": 0.6, "Si": 0.01, "Hf": 0.1, "Ge": 0.27, "Lu": 0.02}, "threshold_shift_V": -0.226, "largest_force_left_eV_per_angstrom": 1.994, "dopants": {"Ge": {"effective_coordination_number": 3.82, "oxygen_bond_angstrom": 1.748, "share_of_its_oxygens_on_Si": 0.14, "share_of_its_oxygens_on_Hf": 0.64}, "Lu": {"effective_coordination_number": 5.22, "oxygen_bond_angstrom": 2.186, "share_of_its_oxygens_on_Si": 0.37, "share_of_its_oxygens_on_Hf": 0.52}}, "Si_O_Si_bridges": 41, "oxygens_on_one_Si": 14, "O_O_bonds": 0}, "structure_from_the_learned_potentials": {"cell_angstrom": [10.5, 10.5, 30.0], "elements": "O O O O O O Si Si Si O O O Si O Si Si Si Si O O O O O Si O O O Si O O Si O O O Si O O O Si O O Si O O O O O Si Si O Si O O O O O Si O O Si O Si O Si Si Si O O Si O O O O Hf Hf O Hf Hf O O Hf O O O Hf O O O O O O O Hf O Hf O O O O O Hf Hf O O O Hf Hf Hf O Hf O Hf O O O Hf O Hf O O O O O Hf O O O O O Hf O O Hf O Hf O O O Hf O O Hf Hf O Ge O O O O Lu O O O Ge Ge O O Lu O Ge O Ge O Lu Ge O O O O O O Lu O Lu Lu O O", "tags": "110011000000110100011000011101011011011011000001000010111000010101010111122221121222212121222121212221222112111121121212212111122212111111112212111111111111111111111111111111111", "positions_angstrom": [[0.274, 5.468, 12.271], [4.354, 9.303, 12.477], [2.245, 6.961, 5.859], [9.739, 0.756, 5.072], [0.319, 1.186, 10.702], [8.404, 1.762, 18.043], [4.377, 3.445, 6.64], [8.325, 4.834, 6.421], [2.793, 5.748, 6.787], [3.972, 4.904, 6.008], [1.731, 2.239, 8.711], [9.006, 8.667, 5.4], [5.383, 0.377, 20.326], [1.859, 3.929, 21.268], [6.05, 4.673, 8.649], [6.25, 0.748, 12.052], [5.438, 9.182, 6.477], [8.047, 7.608, 6.197], [8.058, 1.578, 6.843], [2.482, 2.339, 11.362], [3.76, 5.239, 10.622], [2.16, 9.079, 7.61], [0.265, 2.458, 6.649], [9.608, 6.411, 8.432], [4.755, 3.789, 8.201], [6.972, 3.839, 9.663], [2.698, 7.387, 12.788], [0.205, 10.142, 11.153], [3.973, 8.956, 5.801], [8.575, 4.21, 11.677], [6.451, 1.424, 6.721], [7.236, 1.982, 11.594], [5.135, 6.645, 12.372], [10.213, 9.863, 7.28], [9.918, 4.851, 11.056], [0.378, 3.777, 10.334], [1.187, 9.284, 5.202], [5.658, 6.138, 9.19], [4.605, 5.132, 12.04], [9.506, 5.06, 7.533], [9.499, 6.005, 9.985], [4.094, 7.837, 12.019], [5.422, 9.258, 8.12], [1.712, 4.614, 7.259], [3.032, 2.526, 6.527], [6.487, 8.022, 6.07], [5.645, 2.652, 6.009], [4.092, 6.441, 9.533], [9.346, 2.083, 5.983], [3.34, 6.514, 8.1], [2.411, 8.58, 6.074], [6.914, 4.845, 7.268], [5.823, 0.03, 10.592], [8.411, 7.38, 7.806], [0.444, 9.339, 9.763], [6.961, 10.34, 13.115], [1.278, 2.427, 10.283], [0.404, 7.352, 8.203], [8.251, 6.157, 5.484], [1.647, 2.975, 7.281], [6.047, 0.08, 5.917], [1.783, 8.618, 13.324], [5.942, 1.275, 8.254], [7.174, 3.533, 11.238], [10.173, 9.781, 5.658], [5.201, 0.082, 9.064], [8.738, 3.546, 5.499], [3.653, 0.321, 9.309], [0.667, 8.96, 8.223], [5.918, 4.21, 11.986], [10.454, 10.048, 15.743], [9.428, 5.827, 14.976], [8.311, 9.566, 18.08], [1.934, 4.565, 23.395], [8.932, 4.559, 23.401], [0.183, 0.424, 23.104], [0.188, 7.149, 24.497], [5.477, 5.664, 19.604], [5.097, 7.04, 20.87], [7.186, 5.674, 23.116], [9.087, 0.335, 19.544], [7.186, 0.425, 23.11], [5.437, 6.005, 24.928], [0.167, 3.146, 22.912], [3.684, 1.896, 24.496], [7.389, 4.773, 19.279], [1.933, 0.756, 24.914], [5.526, 4.442, 21.352], [5.431, 3.193, 24.881], [1.958, 9.624, 21.239], [1.943, 8.449, 24.86], [3.702, 8.398, 22.908], [0.179, 1.897, 24.496], [5.444, 9.626, 21.342], [3.692, 7.151, 24.496], [10.412, 4.392, 19.026], [8.938, 8.446, 24.874], [2.203, 4.734, 17.256], [1.938, 6.009, 24.92], [1.926, 3.196, 24.862], [5.438, 9.811, 23.392], [0.253, 8.374, 20.738], [8.934, 0.751, 24.921], [3.687, 0.425, 23.102], [5.442, 8.447, 24.871], [6.992, 3.056, 20.654], [6.856, 0.282, 17.247], [5.437, 4.56, 23.404], [6.48, 6.298, 15.203], [3.755, 3.353, 20.69], [3.845, 8.002, 18.714], [4.123, 2.927, 17.489], [5.429, 0.75, 24.919], [5.081, 4.706, 17.061], [2.333, 0.614, 16.942], [7.182, 1.897, 24.503], [1.947, 7.26, 20.209], [8.933, 9.81, 23.394], [3.559, 5.122, 19.513], [8.941, 6.003, 24.925], [3.692, 3.146, 22.915], [8.331, 8.339, 15.311], [3.69, 5.673, 23.111], [0.247, 4.988, 16.689], [6.713, 0.52, 19.426], [8.905, 5.883, 17.563], [0.354, 1.484, 19.708], [8.925, 3.194, 24.879], [7.18, 3.144, 22.918], [1.936, 9.815, 23.388], [9.201, 9.705, 21.194], [0.184, 5.672, 23.11], [3.731, 8.484, 20.76], [5.401, 3.359, 19.227], [0.032, 3.156, 20.726], [8.931, 4.46, 21.185], [2.98, 2.348, 19.151], [4.026, 10.369, 19.592], [2.456, 6.476, 18.361], [0.248, 9.47, 18.987], [0.182, 8.396, 22.911], [7.19, 7.151, 24.503], [7.001, 5.302, 16.784], [7.192, 8.395, 22.913], [7.792, 7.005, 14.133], [10.314, 3.064, 16.268], [3.684, 4.607, 13.242], [6.196, 6.893, 18.053], [8.66, 1.971, 20.786], [3.427, 0.308, 11.323], [2.363, 9.324, 14.634], [3.604, 3.114, 15.529], [0.771, 6.941, 17.413], [8.746, 2.364, 16.437], [1.565, 0.221, 15.446], [3.862, 7.804, 10.375], [9.51, 9.844, 12.104], [8.774, 10.027, 14.076], [5.38, 1.549, 17.135], [9.048, 5.475, 19.435], [1.417, 5.406, 14.922], [0.246, 6.139, 13.856], [5.635, 9.317, 16.669], [9.71, 8.432, 17.022], [4.948, 7.916, 17.301], [1.59, 9.695, 12.044], [8.041, 0.942, 15.628], [5.284, 1.785, 21.149], [4.828, 1.431, 12.568], [1.617, 1.379, 14.163], [3.652, 7.022, 16.531], [3.25, 2.509, 13.54], [9.452, 7.011, 20.089], [3.566, 5.225, 15.37], [2.026, 0.39, 18.978], [7.622, 3.621, 16.053], [0.357, 7.891, 13.682]]}, "structure_after_r2SCAN": {"cell_angstrom": [10.5, 10.5, 30.0], "elements": "O O O O O O Si Si Si O O O Si O Si Si Si Si O O O O O Si O O O Si O O Si O O O Si O O O Si O O Si O O O O O Si Si O Si O O O O O Si O O Si O Si O Si Si Si O O Si O O O O Hf Hf O Hf Hf O O Hf O O O Hf O O O O O O O Hf O Hf O O O O O Hf Hf O O O Hf Hf Hf O Hf O Hf O O O Hf O Hf O O O O O Hf O O O O O Hf O O Hf O Hf O O O Hf O O Hf Hf O Ge O O O O Lu O O O Ge Ge O O Lu O Ge O Ge O Lu Ge O O O O O O Lu O Lu Lu O O", "tags": "110011000000110100011000011101011011011011000001000010111000010101010111122221121222212121222121212221222112111121121212212111122212111111112212111111111111111111111111111111111", "positions_angstrom": [[0.279, 5.516, 12.19], [4.066, 9.348, 12.495], [2.245, 6.961, 5.859], [9.739, 0.756, 5.072], [0.144, 1.263, 10.611], [7.872, 2.353, 17.772], [4.377, 3.445, 6.64], [8.325, 4.834, 6.421], [2.793, 5.748, 6.787], [3.972, 4.904, 6.008], [1.731, 2.239, 8.711], [9.006, 8.667, 5.4], [4.834, 1.007, 19.993], [1.374, 4.582, 20.963], [6.05, 4.673, 8.649], [6.051, 0.827, 12.07], [5.438, 9.182, 6.477], [8.047, 7.608, 6.197], [8.058, 1.578, 6.843], [2.324, 2.354, 11.325], [3.779, 5.209, 10.606], [2.16, 9.079, 7.61], [0.265, 2.458, 6.649], [9.608, 6.411, 8.432], [4.755, 3.789, 8.201], [6.942, 3.848, 9.697], [2.488, 7.466, 12.979], [0.04, 10.226, 11.081], [3.973, 8.956, 5.801], [8.602, 4.149, 11.662], [6.451, 1.424, 6.721], [7.086, 2.033, 11.674], [4.931, 6.701, 12.494], [10.213, 9.863, 7.28], [9.877, 4.874, 11.0], [0.345, 3.855, 10.234], [1.187, 9.284, 5.202], [5.645, 6.146, 9.202], [4.574, 5.167, 12.042], [9.506, 5.06, 7.533], [9.42, 6.046, 9.987], [3.88, 7.858, 12.081], [5.422, 9.258, 8.12], [1.712, 4.614, 7.259], [3.032, 2.526, 6.527], [6.487, 8.022, 6.07], [5.645, 2.652, 6.009], [4.073, 6.436, 9.535], [9.346, 2.083, 5.983], [3.34, 6.514, 8.1], [2.411, 8.58, 6.074], [6.914, 4.845, 7.268], [5.682, 0.079, 10.613], [8.411, 7.38, 7.806], [0.408, 9.373, 9.751], [6.704, 10.395, 13.159], [1.156, 2.456, 10.213], [0.404, 7.352, 8.203], [8.251, 6.157, 5.484], [1.647, 2.975, 7.281], [6.047, 0.08, 5.917], [1.584, 8.809, 13.331], [5.942, 1.275, 8.254], [7.137, 3.578, 11.275], [10.173, 9.781, 5.658], [5.16, 0.094, 9.031], [8.738, 3.546, 5.499], [3.604, 0.333, 9.204], [0.667, 8.96, 8.223], [5.953, 4.36, 12.048], [10.092, 10.342, 15.716], [8.563, 6.182, 13.846], [7.804, 10.159, 17.928], [1.45, 5.256, 23.137], [8.447, 5.25, 23.143], [-0.302, 1.115, 22.845], [-0.297, 7.84, 24.238], [5.082, 6.51, 19.616], [4.719, 7.778, 20.933], [6.701, 6.365, 22.858], [8.59, 0.988, 19.29], [6.701, 1.116, 22.852], [4.952, 6.696, 24.669], [-0.318, 3.836, 22.654], [3.199, 2.587, 24.238], [6.999, 5.386, 19.142], [1.448, 1.447, 24.655], [5.071, 5.017, 21.032], [4.947, 3.884, 24.622], [1.473, 10.293, 20.947], [1.458, 9.14, 24.601], [3.217, 9.089, 22.65], [-0.306, 2.588, 24.237], [4.955, 10.336, 21.07], [3.208, 7.842, 24.237], [9.892, 4.941, 18.77], [8.454, 9.137, 24.615], [1.842, 5.166, 17.25], [1.454, 6.7, 24.661], [1.442, 3.886, 24.604], [4.953, 10.502, 23.133], [-0.192, 9.036, 20.527], [8.45, 1.442, 24.663], [3.203, 1.116, 22.843], [4.958, 9.138, 24.613], [6.431, 3.578, 20.341], [6.394, 0.796, 16.947], [4.953, 5.251, 23.146], [6.041, 6.549, 15.355], [3.228, 4.046, 20.398], [3.722, 8.36, 18.588], [3.411, 3.212, 17.037], [4.945, 1.441, 24.661], [4.455, 4.836, 16.358], [1.947, 1.166, 16.766], [6.697, 2.588, 24.245], [1.522, 7.95, 19.92], [8.449, 10.501, 23.136], [3.241, 5.807, 19.394], [8.456, 6.694, 24.667], [3.207, 3.837, 22.657], [8.164, 8.542, 15.296], [3.205, 6.364, 22.853], [-0.094, 5.283, 16.759], [6.172, 1.242, 19.123], [8.393, 6.292, 16.992], [-0.156, 2.157, 19.415], [8.441, 3.885, 24.621], [6.695, 3.835, 22.66], [1.451, 10.506, 23.13], [8.733, 10.339, 20.927], [-0.3, 6.362, 22.852], [3.273, 9.108, 20.538], [5.118, 4.02, 18.631], [-0.447, 3.761, 20.545], [8.64, 5.248, 20.967], [2.541, 2.918, 18.936], [3.534, 10.895, 19.244], [2.116, 7.014, 18.129], [-0.229, 10.1, 18.788], [-0.303, 9.087, 22.652], [6.706, 7.842, 24.244], [6.209, 5.158, 16.982], [6.707, 9.086, 22.655], [7.678, 6.896, 15.116], [9.915, 3.454, 16.072], [3.556, 4.616, 13.152], [5.76, 7.088, 17.8], [8.175, 2.661, 20.537], [3.304, 0.342, 11.202], [2.039, 9.554, 14.675], [2.553, 3.498, 15.297], [0.363, 7.321, 17.305], [8.322, 2.796, 16.121], [1.169, 0.502, 15.343], [3.704, 7.746, 10.437], [9.262, 9.941, 11.934], [8.596, 10.205, 13.923], [4.844, 1.979, 16.632], [8.614, 6.088, 19.25], [0.662, 5.864, 14.897], [-0.265, 6.448, 13.559], [5.343, 9.649, 16.456], [9.318, 8.87, 17.166], [4.639, 8.221, 17.016], [1.42, 9.811, 12.012], [7.722, 1.299, 15.378], [4.686, 2.459, 20.744], [4.614, 1.505, 12.538], [1.145, 1.477, 13.92], [3.243, 7.392, 16.346], [2.911, 2.57, 13.425], [9.013, 7.726, 19.515], [2.953, 5.607, 14.978], [1.511, 0.991, 18.793], [7.193, 4.04, 15.734], [0.081, 8.163, 13.528]]}, "run_times": ["melt and quench of 2 cells with the learned potential PET-MAD, 64 runs (177 atoms): 4,263 to 6,006 s each on 4 vCPUs (AMD EPYC).", "r²SCAN relaxation, 127 runs (177 atoms): 154 to 1,325 s each on 16 vCPUs (AMD EPYC, Intel Xeon).", "HSE06 single point, 4 runs (177 atoms): 616 to 988 s each on 16 vCPUs (AMD EPYC, Intel Xeon).", "r²SCAN relaxation (177 atoms): 655 s on 16 vCPUs (Intel Xeon)."]}